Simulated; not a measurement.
{"material": "amorphous SiO₂/largely crystalline HfO₂ with an oxide layer of 50% Lu and 50% Nd", "family": "dipole layers between amorphous silica and largely crystalline hafnia", "design": {"dopant": "Lu", "codopant": "Nd", "share": 50}, "added_cations_1e14_per_cm2": {"Lu": 3.63, "Nd": 3.63}, "method": "Learned potentials made this structure. NEP89 quenched the two films, and PET-MAD relaxed them, and then, with every mass set to 25 u, melted the middle of the stack at 5000 K, held it at 3200 K for 4.5 ps, cooled it to 1400 K in 9 ps and then to 100 K, and relaxed it. r²SCAN in our DFT code at 500 eV (PAW, Γ point, dipole correction) then relaxed it for up to 12 steps, towards 0.12 eV/Å. Atoms tagged 0 stayed where the potentials put them, and those tagged 2 moved as one body. The undoped stacks' and crystalline oxides' values were calculated beforehand in our DFT code, with the same PAW files. A threshold shift is the vacuum step of a blank, which is the same stack with a layer of HfO₂, less this stack's. The learned potential is poor for open 4f shells, so it melted La in place of Nd, and only the DFT relaxation tells the two apart. There Nd is trivalent, with its 4f electrons held in the core, so their levels are left out of the gap.", "check_against_measurements": "This method missed its check: for six elements, differences between mean shifts were 0.32 V off, where 0.25 was allowed and predicting no change gives 0.44. That supports a large change's direction, and not its size. The other quantities are unchecked. No measured shift was compared for Lu. No measured shift was compared for Nd.", "limits": "There is no silicon channel, gate metal or fixed charge, and the layer was put at the interface by hand. The potentials have no explicit long-range electrostatics. PET-MAD's energies favour large dipoles more than r²SCAN's do, so it probably exaggerates differences between layers. The slab's free faces can set its gap. The melt's height is fixed by an assumed volume for each oxide, which the added thickness mostly repeats.", "note": "This is one small glass. Its step scatters from glass to glass by 0.6 to 1.2 V, depending on the layer, so only the mean of many is a prediction. A state's shares are as our DFT code divides it among the atoms, and another division would give other shares.", "caution": "Some of these results are doubtful; see the notes after them.", "zero_of_the_shifts": "The blank only adds HfO₂ to HfO₂, which should shift nothing, yet its vacuum step lies 0.26 ± 0.05 V from that of the stack with no layer, for an unknown cause. So the zero of these shifts is unsure by about that much, and those from the blank were mostly more negative than the measured ones.", "threshold_shift_of_all_cells_V": {"mean": -0.295, "standard_error": 0.064, "cells": 128, "mean_from_the_stack_with_no_layer": -0.03}, "r2SCAN": {"vacuum_step_hafnia_less_silica_eV": -0.801, "slab_gap_eV": 3.944, "highest_filled_state_shares": {"Si": 0.0, "O": 0.93, "Hf": 0.04, "Nd": 0.0, "Lu": 0.03}, "lowest_empty_state_shares": {"Si": 0.0, "O": 0.39, "Hf": 0.61, "Nd": 0.0, "Lu": 0.0}, "threshold_shift_V": -0.44, "largest_force_left_eV_per_angstrom": 0.3, "dopants": {"Lu": {"effective_coordination_number": 5.42, "oxygen_bond_angstrom": 2.261, "share_of_its_oxygens_on_Si": 0.35, "share_of_its_oxygens_on_Hf": 0.65}, "Nd": {"effective_coordination_number": 5.0, "oxygen_bond_angstrom": 2.34, "share_of_its_oxygens_on_Si": 0.53, "share_of_its_oxygens_on_Hf": 0.53}}, "Si_O_Si_bridges": 41, "oxygens_on_one_Si": 14, "O_O_bonds": 0}, "structure_from_the_learned_potentials": {"cell_angstrom": [10.5, 10.5, 29.0], "elements": "Si Si O O O O Si Si O Si Si Si O O Si O O O O O Si Si Si O Si Si O O Si Si O Si O O O O O Si Si O O O O O O O O O O O Si O Si O O O Si O O O Si O O O O O O O O Si Si O O O O O Hf Hf Hf O O O Hf O O O O O Hf O Hf O Hf O O O O Hf O O Hf O Hf Hf Hf O O Hf Hf O Hf O O O O O Hf O O O O O Hf Hf Hf O Hf O Hf O O O O O O Hf O O O O O Hf O Hf O O Nd O O Lu O O Lu Nd Nd Nd Lu O O Lu O O O O", "tags": "11101110100010000010101010011111000100001110011001001010010111100110010111211111121212222121212112221222111211222212111221212112221111222222112111111111111111111111", "positions_angstrom": [[2.977, 8.855, 12.508], [8.115, 1.043, 9.041], [2.035, 5.758, 9.488], [2.651, 1.291, 7.098], [6.078, 8.398, 15.213], [8.648, 7.298, 12.14], [5.63, 9.103, 13.877], [8.625, 1.405, 5.989], [6.097, 6.672, 11.952], [2.862, 2.906, 7.029], [1.826, 6.92, 8.382], [10.411, 3.842, 5.939], [2.052, 7.584, 12.376], [6.499, 3.457, 7.262], [7.624, 4.631, 7.306], [4.256, 3.054, 6.108], [7.015, 5.874, 6.482], [8.949, 10.359, 5.566], [6.704, 9.132, 12.555], [7.37, 8.236, 5.441], [8.376, 2.047, 15.243], [3.783, 0.12, 7.136], [2.515, 4.242, 9.823], [3.461, 9.398, 6.105], [7.239, 7.808, 11.685], [7.291, 8.768, 8.647], [8.755, 1.414, 7.632], [5.058, 4.495, 13.217], [0.246, 3.366, 11.452], [7.868, 3.901, 10.146], [7.447, 5.292, 13.799], [4.096, 3.368, 12.415], [2.096, 7.242, 5.236], [6.136, 8.044, 7.757], [7.091, 1.838, 5.503], [0.646, 4.303, 12.662], [9.135, 4.276, 6.852], [0.604, 6.722, 5.723], [6.324, 7.329, 6.293], [3.176, 3.6, 8.487], [1.227, 1.221, 15.135], [4.986, 2.148, 11.892], [7.435, 2.341, 9.768], [7.843, 4.937, 8.87], [9.776, 2.42, 5.357], [7.314, 8.124, 10.097], [1.644, 8.34, 9.149], [1.421, 3.504, 6.522], [3.222, 7.095, 7.558], [9.311, 3.787, 10.824], [3.409, 7.758, 6.08], [8.639, 8.682, 7.688], [6.391, 5.226, 12.598], [4.869, 7.239, 5.572], [3.438, 9.297, 11.003], [10.0, 7.893, 5.458], [8.78, 8.806, 6.039], [1.484, 0.258, 9.948], [7.026, 10.352, 8.895], [6.873, 4.26, 11.363], [0.158, 0.389, 10.861], [3.142, 2.851, 13.617], [1.211, 3.358, 10.155], [5.224, 0.85, 6.912], [3.758, 9.966, 8.597], [0.217, 1.737, 11.869], [3.465, 4.17, 11.131], [0.204, 5.249, 5.102], [0.657, 6.54, 7.34], [2.589, 9.576, 9.669], [5.748, 2.313, 6.39], [9.297, 0.553, 10.011], [5.336, 0.203, 14.006], [6.33, 2.508, 20.282], [7.918, 2.461, 23.892], [9.447, 3.27, 15.046], [7.142, 5.98, 18.014], [4.889, 4.038, 19.793], [4.826, 7.934, 19.711], [3.436, 7.23, 18.468], [6.392, 9.421, 20.233], [2.668, 5.965, 23.886], [10.185, 7.837, 19.678], [10.359, 2.464, 23.835], [3.274, 9.535, 16.093], [7.92, 5.959, 23.887], [2.661, 9.464, 23.89], [10.313, 7.716, 21.878], [9.064, 7.713, 23.465], [0.123, 9.008, 14.766], [6.477, 9.46, 22.365], [1.081, 2.559, 20.229], [9.065, 0.71, 23.467], [9.158, 2.165, 19.476], [7.59, 4.207, 22.075], [7.605, 4.114, 16.754], [8.296, 6.701, 16.624], [3.811, 0.712, 23.465], [5.063, 0.711, 21.88], [7.593, 0.708, 22.079], [2.4, 2.674, 18.245], [5.064, 7.71, 21.878], [3.811, 7.714, 23.462], [3.814, 4.213, 23.467], [0.08, 0.707, 19.712], [8.352, 4.568, 19.099], [3.405, 2.661, 16.477], [1.228, 5.966, 22.359], [7.55, 2.591, 18.296], [5.81, 5.904, 19.975], [6.478, 5.96, 22.364], [7.592, 7.712, 22.077], [5.063, 4.211, 21.882], [10.315, 0.712, 21.879], [0.938, 9.421, 20.306], [10.36, 5.965, 23.832], [1.982, 5.959, 17.968], [6.461, 0.759, 18.294], [3.796, 2.158, 19.58], [2.341, 7.716, 22.071], [2.343, 0.715, 22.074], [5.951, 7.892, 18.035], [6.477, 2.458, 22.365], [8.628, 5.203, 15.369], [1.225, 9.465, 22.36], [5.699, 3.555, 18.067], [5.129, 0.658, 19.783], [10.356, 9.465, 23.834], [1.228, 2.464, 22.362], [2.666, 2.464, 23.891], [1.308, 0.982, 18.151], [9.543, 9.764, 18.698], [3.886, 9.671, 19.518], [3.135, 4.546, 18.982], [5.102, 9.46, 23.832], [9.065, 4.209, 23.462], [5.108, 2.46, 23.839], [5.11, 5.964, 23.838], [7.913, 9.461, 23.898], [2.342, 4.214, 22.075], [0.634, 5.934, 20.099], [10.183, 4.081, 19.712], [10.314, 4.21, 21.877], [0.237, 0.144, 13.774], [8.829, 0.912, 14.124], [0.811, 4.078, 17.938], [6.834, 1.259, 12.571], [6.857, 2.482, 14.728], [2.333, 10.186, 13.24], [7.507, 9.345, 18.29], [8.322, 7.428, 19.207], [10.488, 5.713, 15.025], [4.433, 7.555, 16.36], [1.326, 3.807, 14.925], [1.177, 9.489, 16.824], [0.102, 7.077, 13.136], [3.363, 0.825, 14.823], [8.4, 1.505, 16.762], [4.262, 8.379, 13.384], [5.412, 3.823, 15.939], [5.592, 5.766, 16.574], [0.646, 7.49, 17.965], [2.685, 5.925, 16.17], [10.432, 9.732, 11.94]]}, "structure_after_r2SCAN": {"cell_angstrom": [10.5, 10.5, 29.0], "elements": "Si Si O O O O Si Si O Si Si Si O O Si O O O O O Si Si Si O Si Si O O Si Si O Si O O O O O Si Si O O O O O O O O O O O Si O Si O O O Si O O O Si O O O O O O O O Si Si O O O O O Hf Hf Hf O O O Hf O O O O O Hf O Hf O Hf O O O O Hf O O Hf O Hf Hf Hf O O Hf Hf O Hf O O O O O Hf O O O O O Hf Hf Hf O Hf O Hf O O O O O O Hf O O O O O Hf O Hf O O Nd O O Lu O O Lu Nd Nd Nd Lu O O Lu O O O O", "tags": "11101110100010000010101010011111000100001110011001001010010111100110010111211111121212222121212112221222111211222212111221212112221111222222112111111111111111111111", "positions_angstrom": [[2.9, 8.564, 12.502], [8.15, 1.01, 9.034], [2.026, 5.769, 9.48], [2.651, 1.291, 7.098], [6.064, 8.406, 15.219], [8.662, 7.428, 12.246], [5.537, 9.016, 13.844], [8.625, 1.405, 5.989], [6.103, 6.642, 11.867], [2.862, 2.906, 7.029], [1.826, 6.92, 8.382], [10.411, 3.842, 5.939], [2.006, 7.27, 12.447], [6.499, 3.457, 7.262], [7.624, 4.631, 7.306], [4.256, 3.054, 6.108], [7.015, 5.874, 6.482], [8.949, 10.359, 5.566], [6.581, 9.077, 12.514], [7.37, 8.236, 5.441], [8.168, 1.798, 14.852], [3.783, 0.12, 7.136], [2.428, 4.233, 9.784], [3.461, 9.398, 6.105], [7.248, 7.786, 11.682], [7.291, 8.768, 8.647], [8.755, 1.414, 7.632], [5.022, 4.449, 13.084], [0.171, 3.343, 11.364], [7.811, 3.865, 10.108], [7.544, 5.149, 13.474], [4.023, 3.316, 12.336], [2.096, 7.242, 5.236], [6.136, 8.044, 7.757], [7.091, 1.838, 5.503], [0.64, 4.293, 12.55], [9.135, 4.276, 6.852], [0.604, 6.722, 5.723], [6.324, 7.329, 6.293], [3.176, 3.6, 8.487], [1.004, 1.031, 14.847], [4.788, 2.086, 11.678], [7.449, 2.287, 9.759], [7.843, 4.937, 8.87], [9.776, 2.42, 5.357], [7.367, 8.126, 10.098], [1.622, 8.355, 9.104], [1.421, 3.504, 6.522], [3.222, 7.095, 7.558], [9.196, 3.812, 10.896], [3.409, 7.758, 6.08], [8.639, 8.682, 7.688], [6.344, 5.155, 12.432], [4.869, 7.239, 5.572], [3.393, 9.058, 11.006], [10.0, 7.893, 5.458], [8.78, 8.806, 6.039], [1.57, 0.26, 9.978], [7.026, 10.352, 8.895], [6.659, 4.22, 11.146], [0.196, 0.384, 10.823], [3.256, 2.817, 13.688], [1.056, 3.415, 10.006], [5.224, 0.85, 6.912], [3.758, 9.966, 8.597], [0.22, 1.745, 11.772], [3.275, 4.143, 11.148], [0.204, 5.249, 5.102], [0.657, 6.54, 7.34], [2.606, 9.532, 9.678], [5.748, 2.313, 6.39], [9.358, 0.502, 9.929], [5.108, 0.073, 13.888], [5.916, 1.922, 19.818], [7.438, 1.868, 23.458], [9.249, 2.998, 14.705], [6.706, 5.424, 17.726], [4.477, 3.458, 19.364], [4.366, 7.456, 19.298], [2.955, 6.831, 17.914], [5.842, 8.838, 19.867], [2.188, 5.373, 23.452], [9.684, 7.244, 19.263], [9.879, 1.871, 23.401], [3.106, 9.122, 15.881], [7.44, 5.367, 23.453], [2.181, 8.872, 23.456], [9.833, 7.124, 21.444], [8.584, 7.12, 23.031], [0.016, 8.624, 14.764], [5.997, 8.868, 21.931], [0.626, 1.965, 19.805], [8.585, 0.117, 23.033], [8.71, 1.623, 19.061], [7.11, 3.615, 21.642], [7.397, 3.75, 16.462], [7.826, 6.448, 16.352], [3.331, 0.12, 23.031], [4.583, 0.118, 21.446], [7.112, 0.116, 21.645], [1.94, 2.1, 17.974], [4.584, 7.118, 21.444], [3.331, 7.121, 23.028], [3.334, 3.62, 23.033], [-0.461, 0.101, 19.261], [7.919, 4.035, 18.817], [3.043, 2.186, 16.278], [0.748, 5.373, 21.925], [7.144, 2.066, 17.865], [5.356, 5.36, 19.539], [5.998, 5.367, 21.93], [7.111, 7.12, 21.643], [4.583, 3.619, 21.448], [9.835, 0.12, 21.445], [0.456, 8.832, 19.85], [9.88, 5.372, 23.398], [1.609, 5.381, 17.56], [6.138, 0.164, 17.786], [3.431, 1.603, 19.175], [1.861, 7.124, 21.637], [1.863, 0.123, 21.64], [5.505, 7.361, 17.651], [5.997, 1.866, 21.931], [8.421, 4.914, 15.207], [0.745, 8.873, 21.926], [5.366, 3.2, 17.618], [4.818, 0.06, 19.3], [9.875, 8.873, 23.401], [0.748, 1.872, 21.928], [2.186, 1.872, 23.457], [0.888, 0.384, 17.791], [9.099, 9.154, 18.178], [3.436, 9.181, 18.99], [2.702, 4.027, 18.667], [4.622, 8.868, 23.399], [8.585, 3.617, 23.029], [4.628, 1.868, 23.405], [4.63, 5.372, 23.404], [7.433, 8.869, 23.464], [1.862, 3.622, 21.642], [0.206, 5.355, 19.711], [9.753, 3.527, 19.312], [9.834, 3.618, 21.443], [0.033, -0.251, 13.728], [8.62, 0.627, 13.759], [0.41, 3.532, 17.528], [6.571, 1.065, 12.332], [6.676, 2.288, 14.296], [2.195, 9.865, 13.198], [7.185, 8.605, 17.243], [7.834, 6.849, 18.841], [10.305, 5.418, 15.032], [4.149, 7.101, 15.939], [1.116, 3.44, 14.724], [1.12, 8.816, 16.844], [0.032, 6.673, 13.15], [3.127, 0.47, 14.813], [8.092, 1.147, 16.32], [4.226, 8.134, 13.423], [4.9, 3.468, 15.427], [5.332, 5.361, 16.034], [0.198, 6.84, 17.59], [2.465, 5.206, 15.812], [10.434, 9.669, 11.812]]}, "notes_on_the_results": {"known_limit": "Where our DFT code holds a lanthanide's 4f shell in the core, it uses pslibrary's PAW files with an added f projector. That projector was set by agreement with VASP, so a repeat in VASP isn't wholly independent. "}, "run_times": ["melt and quench of 2 cells with the learned potential PET-MAD, 64 runs (164 atoms): 2,451 to 6,297 s each on 4 vCPUs (AMD EPYC, Intel Xeon).", "r²SCAN relaxation in our DFT code, 128 runs (164 atoms): 128 to 1,250 s each on 16 vCPUs (AMD EPYC, Intel Xeon).", "HSE06 single point in our DFT code, 4 runs (164 atoms): 422 to 1,020 s each on 16 vCPUs (AMD EPYC, Intel Xeon)."]}